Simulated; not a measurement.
{"formula": "Ca4Au5In", "space_group": "P4/mmm", "property": "relaxed structure and formation energy", "method": {"name": "r²SCAN", "program": "dft", "known_error": "On alloys and other crystals with few anions or none in our tests, it missed measured formation enthalpies by 0.05 eV per atom and volumes by 1.5% on average. Its competing phases and elements may have used any of our builds. Put on one zero, their energies agreed within 0.13 meV per atom in nine of ten, but about one magnetic run in fifty ended in another state."}, "notes": ["A learned potential took the relaxation's first steps, and DFT finished it. No distortion of lower symmetry was looked for, except any that an order of spins or orbitals brings, so the crystal may be unstable against one.", "The values with spin–orbit coupling rest on a further run, with no atom moved. All the others leave it out.", "The hull is built from a list of measured and predicted phases of these elements, in the same method. Most of those were relaxed by a learned potential and then loosely by DFT, which in a few left the potential's cell as it was.", "In our tests the cohesive energies of 22 transition metals missed by 0.4 eV per atom on average, and a compound carries its elements' errors in proportion.", "The states at the Fermi level are averaged over about 0.1 eV.", "A label such as Ca1 counts that element's sites, in the structure's order.", "The formation energy is relative to fcc Ca, fcc Au and tetragonal In.", "Our list of phases has no other structure of this formula, so none was compared."], "structure": {"cell": {"a": 3.586, "c": 17.781}, "sites": [["Ca", "2g", 0, 0, 0.1027], ["Ca", "2g", 0, 0, 0.3096], ["Au", "1c", 0.5, 0.5, 0], ["Au", "2h", 0.5, 0.5, 0.2045], ["Au", "2h", 0.5, 0.5, 0.4089], ["In", "1b", 0, 0, 0.5]], "relaxed_in": "r²SCAN", "before_relaxation": {"source": "a calculated one from the Alexandria database", "space_group": "P4/mmm", "cell": {"a": 3.645, "c": 17.65}, "sites": [["Ca", "2g", 0, 0, 0.1023], ["Ca", "2g", 0, 0, 0.3085], ["Au", "1c", 0.5, 0.5, 0], ["Au", "2h", 0.5, 0.5, 0.205], ["Au", "2h", 0.5, 0.5, 0.4078], ["In", "1b", 0, 0, 0.5]]}}, "values": {"formation_energy_eV_per_atom": -0.717, "energy_above_hull_meV_per_atom": 92, "cohesive_energy_eV_per_atom": 3.5, "band_gap_eV": 0.0, "states_at_fermi_level_per_eV_per_atom": 0.58, "unenhanced_sommerfeld_coefficient_mJ_per_K2_per_mol_of_atoms": 1.37, "density_g_per_cm3": 9.15, "volume_Å3_per_atom": 22.86, "magnetic_order": "none", "formation_energy_with_spin_orbit_eV_per_atom": -0.715, "band_gap_with_spin_orbit_eV": 0.0, "states_at_fermi_level_with_spin_orbit_per_eV_per_atom": 0.46, "dimensions_of_bonding": 3, "is_polar": false, "nearest_neighbours_Å": {"Au–In": 3.01, "Ca–Au": 3.09}, "neighbours": {"Ca1": "8 Au at 3.12 Å and 6 Ca (4 at 3.59, 1 at 3.65 and 1 at 3.68 Å)", "Ca2": "8 Au (4 at 3.09 and 4 at 3.15 Å), 1 In at 3.39 Å and 5 Ca (4 at 3.59 and 1 at 3.68 Å)", "Au1": "8 Ca at 3.12 Å and 6 Au (4 at 3.59 and 2 at 3.64 Å)", "Au2": "8 Ca (4 at 3.12 and 4 at 3.15 Å) and 6 Au (4 at 3.59, 1 at 3.63 and 1 at 3.64 Å)", "Au3": "4 In at 3.01 Å, 4 Ca at 3.09 Å and 6 Au (1 at 3.24, 4 at 3.59 and 1 at 3.63 Å)", "In": "8 Au at 3.01 Å and 2 Ca at 3.39 Å"}, "shortest_distances_of_other_pairs_Å": {"In–In": 3.59}, "lowest_mixture_of_other_formulas": [{"formula": "Ca3Au3In", "space_group": "Pnma", "share_of_atoms": 0.525, "formation_energy_eV_per_atom": -0.821, "structure_is_from": "the Materials Project"}, {"formula": "Ca3Au5", "space_group": "P-62m", "share_of_atoms": 0.4, "formation_energy_eV_per_atom": -0.8, "structure_is_from": "Alexandria"}, {"formula": "CaAuIn", "space_group": "Pnma", "share_of_atoms": 0.075, "formation_energy_eV_per_atom": -0.765, "structure_is_from": "the Materials Project"}], "energy_above_that_mixture_meV_per_atom": 92}, "notes_on_the_results": {"notes": ["No lower state came from starting with parallel or opposed spins."]}, "run_times": {"relaxation_and_ground_state": ["The learned potential PET-MAD, first guess at the structure, which DFT may not use (10 atoms): 9 s on 4 vCPUs (AMD EPYC).", "r²SCAN single point, 10 runs (10 atoms): from 13 s (162 k-points, light settings) to 46 s (392 k-points) on 4 vCPUs, summing to 4.7 min.", "r²SCAN single point, 2 runs (20 atoms, spin-polarised, light settings): 12 s (81 k-points) and 12 s (72 k-points) on 16 vCPUs (AMD EPYC).", "r²SCAN relaxation, 2 runs (10 atoms, 5 steps): 15 s (200 k-points) and 17 s (392 k-points) on 16 vCPUs (Intel Xeon).", "r²SCAN single point with band energies (10 atoms, 256 k-points, bands at 124 k-points): 10 s on 16 vCPUs (AMD EPYC).", "r²SCAN single point with density of states (10 atoms, 98 k-points, 784-point k-mesh for the density of states): 34 s on 4 vCPUs (Intel Xeon).", "r²SCAN+SOC single point with density of states (10 atoms, 98 k-points, 784-point k-mesh for the density of states): 40 s on 16 vCPUs (Intel Xeon).", "Together these used 50 vCPU-minutes."]}}